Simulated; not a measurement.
{"formula": "ZrSnS3", "space_group": "Pnma", "property": "surface energy and band edges", "of": {"face": "(0 0 1)", "termination": "S, with Sn at 0.63 Å beneath it as cut"}, "method": {"name": "r²SCAN+rVV10 on a slab, with HSE06 for the band edges that are marked so", "program": "dft", "known_error": "In our tests on ten faces, ionisation energies were on average 0.4 eV off in HSE06 and 0.8 in r²SCAN, and up to 1.1 and 1.7 too low (MgO), and seven faces' affinities 0.3 and 0.4 eV off on average, and up to 0.9 and 1.2; the surface energy is untested."}, "notes": ["Layers, chains or molecules can stay where the learned potential left them, with forces under the limit, so the outer atoms' moves are unsure.", "The cut breaks only long contacts, 5.8 Sn–S (3.07 Å) per nm², for the two new faces together.", "The slab is bare and stoichiometric. A learned potential (PET-OMat) chose its cut and starting positions, from which r²SCAN+rVV10 relaxed it, with its middle held. A reconstruction may have been missed.", "The values leave out spin–orbit coupling.", "The remaining notes are on the crystal's structure and ground state.", "The gap in r²SCAN+rVV10 is typically 20 to 30% too narrow, by our tests."], "values": {"surface_energy_J_per_m2": 0.23, "ionisation_energy_eV": 5.71, "electron_affinity_eV": 4.58, "ionisation_energy_hse06_eV": 5.88, "electron_affinity_hse06_eV": 4.36, "gap_at_face_eV": 1.13, "tensile_surface_stress_averaged_over_directions_N_per_m": 0.1, "outer_atoms_move_out_from_slab_middle_A": {"S": 0.02}}, "structure": {"cell": {"a": 9.303, "b": 3.728, "c": 13.83}, "sites": [["Zr", "4c", 0.1622, 0.25, 0.0484], ["Sn", "4c", 0.0445, 0.25, 0.6715], ["S", "4c", 0.0113, 0.25, 0.8921], ["S", "4c", 0.1702, 0.25, 0.4928], ["S", "4c", 0.2719, 0.25, 0.2167]], "relaxed_in": "r²SCAN+rVV10", "starting_structure": "a measured one from the Crystallography Open Database", "slab": {"atoms": 40, "thickness_A": 27.7, "surface_cell": {"a": 3.73, "b": 9.3, "gamma": 90.0}}}, "ground_state": {"method": "r²SCAN+rVV10", "program": "dft", "energy_above_hull_meV_per_atom": 0, "magnetic_order": "none"}, "run_times": {"this_property": ["The learned potential PET-OMat, first guess at the structure, which DFT may not use (20 atoms): 11 s on 4 vCPUs (AMD EPYC).", "The learned potential PET-OMat, screening and relaxations of candidate slabs, 3 runs (at most 128 atoms): from 53 s (1 face) to 5.1 min (14 faces) on 16 vCPUs (Intel Xeon), summing to 7.2 min.", "r²SCAN+rVV10 relaxation in a fixed cell, 6 runs (cell with vacuum): from 21 s (20 atoms, 10 k-points, 7 steps) to 68 s (60 atoms, 10 k-points, 6 steps) on 16 vCPUs (AMD EPYC), summing to 4.2 min.", "r²SCAN+rVV10 single point, 6 runs: from 13 s (20 atoms, 36 k-points) to 35 s (40 atoms, 4 k-points, cell with vacuum) on 4 vCPUs (AMD EPYC), summing to 2.2 min.", "r²SCAN+rVV10 single point, 7 runs: from 11 s (20 atoms, 80 k-points) to 56 s (60 atoms, 12 k-points, cell with vacuum) on 16 vCPUs (AMD EPYC), summing to 3.4 min.", "r²SCAN+rVV10 single point with band energies, 3 runs (bands at 21 k-points, cell with vacuum): from 49 s (40 atoms, 18 k-points) to 1.9 min (60 atoms, 12 k-points) on 16 vCPUs (AMD EPYC), summing to 4.0 min.", "r²SCAN+rVV10 single point with band energies, 2 runs (20 atoms, bands at 1 k-point): 16 s (24 k-points) and 17 s (32 k-points) on 4 vCPUs (AMD EPYC).", "HSE06 single point with band energies (20 atoms, 32 k-points, bands at 3 k-points): 28 s on 32 vCPUs (AMD EPYC).", "HSE06 single point, 3 runs (cell with vacuum): from 3.4 min (20 atoms, 8 k-points) to 16 min (40 atoms, 5 k-points) on 16 vCPUs (AMD EPYC), summing to 30 min.", "Together these used 14 vCPU-hours.", "These runs were for 3 cuts of its faces together."]}}